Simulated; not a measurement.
{"formula": "BaPd2As2", "space_group": "I4/mmm", "property": "relaxed structure and ground state", "method": {"name": "vdW-DF3-opt2", "program": "VASP 6.6.1", "in_general": "The crystal is relaxed with density functional theory in VASP, a plane-wave PAW code, using vdW-DF3-opt2, a nonlocal van der Waals functional, with spin. DFT starts from a learned potential's guess (PET-MAD or PET-OMat) where that lies near the starting structure, and from the starting structure too where the guess goes far. A few collinear magnetic orders are tried wherever a moment survives, and the relaxation keeps the starting symmetry unless such an order lowers it. All this is at 0 K, for perfectly ordered crystals, without zero-point energy, spin–orbit coupling or a Hubbard U. VASP gives the energies, forces and stresses, and our own optimiser moves the atoms and the cell, with the stress corrected for the finite cutoff."}, "structure": {"cell": {"a": 4.503, "c": 10.406}, "sites": [["Ba", "2a", 0, 0, 0], ["Pd", "4d", 0, 0.5, 0.25], ["As", "4e", 0, 0, 0.3702]], "relaxed_in": "vdW-DF3-opt2", "starting_structure": "a calculated one from the Materials Project", "before_relaxation": {"space_group": "I4/mmm", "cell": {"a": 4.531, "c": 10.696}, "sites": [["Ba", "2a", 0, 0, 0], ["Pd", "4d", 0, 0.5, 0.25], ["As", "4e", 0, 0, 0.3681]]}}, "values": {"volume_Å3_per_atom": 21.1, "density_g_per_cm3": 7.87, "formation_energy_eV_per_atom": -0.778, "band_gap_eV": 0.0, "magnetic_order": "none"}, "notes_on_the_results": {"notes": ["Relaxed BaPd₂As₂: space group I4/mmm, 5 atoms in the primitive cell, 21.10 Å³ per atom, 7.87 g/cm³", "Neighbours: Ba has 8 Pd at 3.44 Å and 8 As at 3.46 Å [2 more As at 3.85 Å]. Pd has 4 As at 2.58 Å, 4 Pd at 3.18 Å and 4 Ba at 3.44 Å [PdAs₄ tetrahedron, angles 104 to 122°]. As has 4 Pd at 2.58 Å, 1 As at 2.70 Å and 4 Ba at 3.46 Å.", "Formation energy: −0.778 eV per atom, from bcc Ba (space group Im-3m), fcc Pd (space group Fm-3m, ferromagnetic in vdW-DF3-opt2, unlike the real metal) and grey As (space group R-3m).", "Magnetism: no moments. No lower state came from starting with parallel spins.", "Band gap (vdW-DF3-opt2): none, so it is a metal. The density of states at the Fermi level, averaged over about 0.1 eV, is 0.44 per eV per atom."]}, "run_times": {"this_calculation": ["The learned potential PET-MAD, first guess at the structure, which DFT may not use (5 atoms): 16 s on 4 vCPUs (Intel Xeon).", "VASP, vdW-DF3-opt2 single point, 4 runs (5 atoms): from 22 s (200 k-points, light settings) to 73 s (512 k-points) on 16 vCPUs, summing to 3.0 min.", "The learned potential PET-OMat, finite-difference Hessian to precondition DFT's relaxation, 2 runs (5 atoms): 9 s each on 4 vCPUs (Intel Xeon).", "VASP, vdW-DF3-opt2 relaxation, 2 runs (5 atoms): 1.8 min (200 k-points, 4 steps) and 3.1 min (512 k-points, 3 steps) on 16 vCPUs (Intel Xeon).", "VASP, vdW-DF3-opt2 single point with band energies (5 atoms, 400 k-points, bands at 128 k-points): 76 s on 16 vCPUs (AMD EPYC).", "Together these used 2.5 vCPU-hours."]}}